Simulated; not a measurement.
{"formula": "Yb2Fe17", "space_group": "P6_3/mmc", "property": "relaxed structure and formation energy", "method": {"name": "r²SCAN", "program": "our DFT code", "known_error": "On magnetic metals in our tests, it missed measured formation enthalpies by 0.08 eV per atom and volumes by 2% on average. Its competing phases and elements may have used any of our builds. Put on one zero, their energies agreed within 0.13 meV per atom in nine of ten, but about one magnetic run in fifty ended in another state."}, "notes": ["A learned potential took the relaxation's first steps, and DFT finished it. No distortion of lower symmetry was looked for, except any that an order of spins or orbitals brings, so the crystal may be unstable against one.", "The values with spin–orbit coupling rest on a further run, with no atom moved and the spins started along c. All the others leave it out. In our tests on six compounds, our DFT code and VASP differed by 0.01 eV per atom on average in the coupling's effect on the formation energy.", "The hull is built from a list of measured and predicted phases of these elements, in the same method. Most of those were relaxed by a learned potential and then loosely by DFT, which in a few left the potential's cell as it was.", "In our tests the cohesive energies of 22 transition metals missed by 0.4 eV per atom on average, and a compound carries its elements' errors in proportion.", "The states at the Fermi level are averaged over about 0.1 eV.", "A label such as Yb1 counts that element's sites, in the structure's order.", "r²SCAN binds trivalent Yb too weakly, by about 0.6 eV for each Yb atom beyond its usual error, and divalent YbCl₂ by 0.4, in our tests against measurement. It also puts Yb's filled 4f levels too high, which narrows the gap of a compound of divalent Yb or closes it. r²SCAN puts the magnetic metals Cr, Fe and Co too low in energy beside many of their compounds, so one that has been made can seem unstable, most of all where that element is among its competing phases. In our tests, the formation energies of CoSb, Co₂P, Zr₂Co, HfCo₂, FeGe, FeSi and Cr₃Si lay about 0.1 to 0.2 eV per atom above measured ones, but those of Pt's alloys with Cr or Fe (CrPt₃, FePt, FePt₃ and Fe₃Pt) lay about as far below.", "r²SCAN can give a metal moments that are too large, or that the real one lacks, and can choose the wrong order."], "caution": "Some of these results are doubtful; see the notes after them.", "structure": {"cell": {"a": 8.503, "c": 8.32}, "sites": [["Yb", "2b", 0, 0, 0.25], ["Yb", "2c", "1/3", "2/3", 0.25], ["Fe", "4f", "1/3", "2/3", 0.605], ["Fe", "6g", 0.5, 0, 0], ["Fe", "12j", 0.3749, 0.046, 0.25], ["Fe", "12k", 0.1659, 0.3318, 0.0217]], "relaxed_in": "r²SCAN", "before_relaxation": {"source": "a calculated one from the Materials Project", "space_group": "P6_3/mmc", "cell": {"a": 8.487, "c": 8.242}, "sites": [["Yb", "2b", 0, 0, 0.25], ["Yb", "2c", "1/3", "2/3", 0.25], ["Fe", "4f", "1/3", "2/3", 0.6034], ["Fe", "6g", 0.5, 0, 0], ["Fe", "12j", 0.3732, 0.0449, 0.25], ["Fe", "12k", 0.1661, 0.3322, 0.0193]]}}, "values": {"formation_energy_eV_per_atom": 0.056, "energy_above_hull_meV_per_atom": 58, "cohesive_energy_eV_per_atom": 4.33, "band_gap_eV": 0.0, "states_at_fermi_level_per_eV_per_atom": 0.87, "unenhanced_sommerfeld_coefficient_mJ_per_K2_per_mol_of_atoms": 2.06, "density_g_per_cm3": 8.26, "volume_Å3_per_atom": 13.71, "magnetic_order": "ferromagnetic", "kind_of_order_is_decided_in_this_method": true, "net_moment_μB_per_formula_unit": 45.0, "formation_energy_with_spin_orbit_eV_per_atom": 0.044, "band_gap_with_spin_orbit_eV": 0.0, "states_at_fermi_level_with_spin_orbit_per_eV_per_atom": 1.03, "dimensions_of_bonding": 3, "is_polar": false, "nearest_neighbours_Å": {"Fe–Fe": 2.41, "Yb–Fe": 2.95}, "neighbours": {"Yb1": "18 Fe (6 at 3.01, 6 at 3.09 and 6 at 3.33 Å)", "Yb2": "20 Fe at 2.95 to 3.22 Å", "Fe1": "13 Fe at 2.41 to 2.74 Å and 1 Yb at 2.95 Å", "Fe2": "10 Fe (4 at 2.45, 4 at 2.47 and 2 at 2.61 Å) and 2 Yb at 3.22 Å [icosahedron]", "Fe3": "10 Fe at 2.41 to 2.74 Å and 2 Yb at 3.01 and 3.06 Å [distorted icosahedron]", "Fe4": "9 Fe at 2.47 to 2.68 Å and 3 Yb (1 at 3.09, 1 at 3.11 and 1 at 3.33 Å)"}, "lowest_mixture_of_other_formulas": [{"formula": "Fe", "share_of_atoms": 0.895}, {"formula": "Yb", "space_group": "Im-3m", "share_of_atoms": 0.105, "formation_energy_eV_per_atom": -0.024, "lies_below_the_elements_reference": true, "structure_is_from": "the Materials Project"}], "energy_above_that_mixture_meV_per_atom": 58}, "measured": ["Measured: density 8.507 g/cm³ (Th2Ni17 type, X-ray density)."], "notes_on_the_results": {"notes": ["The formation energy is relative to fcc Yb and ferromagnetic bcc Fe.", "Another structure of this formula, one built by analogy with a form of Dy₂Fe₁₇, in space group R-3m, lies 1 meV per atom below the crystal, which counts as a tie, and has nearly the same volume.", "The relaxed crystal is itself among the listed phases, one from the Materials Project, and the Materials Project or the COD lists a sample in its space group.", "Spin–orbit coupling's change in the states at the Fermi level is so large that it may come from a sharp peak in the density of states, and is then unreliable."]}, "run_times": {"relaxation_and_ground_state": ["The learned potential PET-OMat, first guess at the structure, which DFT may not use (38 atoms): 13 s on 4 vCPUs (AMD EPYC).", "Our DFT code, r²SCAN single point, 3 runs (38 atoms, spin-polarised): from 3.4 min (80 k-points, light settings) to 12 min (3×3×3 k-mesh) on 16 vCPUs (Intel Xeon), summing to 26 min.", "Our DFT code, r²SCAN single point, 8 runs (spin-polarised): from 4.5 min (38 atoms, 80 k-points, light settings) to 92 min (76 atoms, 40 k-points, light settings) on 32 vCPUs (Intel Xeon), summing to 3.2 h.", "Our DFT code, r²SCAN relaxation, with its SCF unconverged (38 atoms, 5×5×5 k-mesh, spin-polarised): 9.5 min on 16 vCPUs (Intel Xeon).", "Our DFT code, r²SCAN relaxation (38 atoms, 5×5×5 k-mesh, spin-polarised, 9 steps): 97 min on 32 vCPUs (Intel Xeon).", "Our DFT code, r²SCAN relaxation, 2 runs (38 atoms, spin-polarised): 28 min (5×5×5 k-mesh, 6 steps) and 41 min (6×6×6 k-mesh, 7 steps) on 16 vCPUs (Intel Xeon).", "Our DFT code, r²SCAN single point (38 atoms, 80 k-points, light settings): 41 s on 4 vCPUs (Intel Xeon).", "Our DFT code, r²SCAN single point, 5 runs (38 atoms, 80 k-points, spin-polarised, light settings): 34 s to 7.9 min each on 16 vCPUs (Intel Xeon), summing to 12 min.", "Our DFT code, r²SCAN single point, with its SCF unconverged, 3 runs (spin-polarised, light settings): from 11 min (38 atoms, 80 k-points) to 60 min (76 atoms, 40 k-points) on 16 vCPUs (Intel Xeon), summing to 89 min.", "Our DFT code, r²SCAN relaxation (38 atoms, 5×5×5 k-mesh, spin-polarised, 7 steps): 1.9 min on 16 vCPUs (Intel Xeon).", "Our DFT code, r²SCAN single point with band energies (38 atoms, 6×6×6 k-mesh, bands at 58 k-points, spin-polarised): 21 min on 16 vCPUs (Intel Xeon).", "Our DFT code, r²SCAN single point with density of states (38 atoms, 4×4×4 k-mesh, 8×8×8 k-mesh for the density of states, spin-polarised): 6.7 min on 16 vCPUs (Intel Xeon).", "Our DFT code, r²SCAN+SOC single point with density of states (38 atoms, 4×4×4 k-mesh, 8×8×8 k-mesh for the density of states): 6.9 min on 16 vCPUs (Intel Xeon).", "Together these used 217 vCPU-hours."]}}